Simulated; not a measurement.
{"formula": "Ca2IrZn3Ga4", "space_group": "P-4m2", "property": "orbital make-up of the electronic states", "method": {"name": "r²SCAN, with Löwdin's projections of the states", "program": "our DFT code", "known_error": "In our tests on 61 crystals, our DFT code and VASP agreed within 0.05 eV on a centre and 1 point on a share nine times in ten, but another choice of orbitals often changes a share by 10 to 60% of itself, and typically moves a centre by 0.1 eV, or by 0.3 for an early metal's d and 0.7 for a metal's p."}, "notes": ["Our DFT code projects the states on free atoms' orbitals, made orthogonal by Löwdin's method, and our own script averages over energy, so counts and shares are approximate.", "A shell's centre is the mean energy of the middle 80% of its filled states, over all its element's atoms, and its marks are the means around their 10% and 90% points. Its count includes its share of the bonds, so a formally empty shell has one too.", "In our tests against measurement (in arXiv:1505.05245 and arXiv:2007.11150), r²SCAN put the d states of Zn and Cd 1.6 to 3.2 eV too high.", "Energies are from the Fermi level, and states are counted down to −12 eV, or −17 for Zn 3d, Ga 4s and Ga 4p. A shell may have gaps between its marks, so its centre is a mean and needn't be a level. Weight in a distant band can pull a mark far out, and the centre too.", "Densities of states are of both spins, and are converged to about 5%, except beside narrow peaks and in dips. Those at the Fermi level are averaged over about 0.1 eV, so beside a steep edge they take in its tail.", "The rest of the states lies in shells that aren't named, such as most elements' outer s, or in no orbital, as between the atoms. Most metals' empty p shells aren't projected on, so their neighbours' counts and shares take in part of that weight.", "The empty d shell of Ca is projected on for the shares, and not for the counts.", "The d shell of Ca is wide enough to take in part of the neighbours' states, so its weight at the Fermi level can be too high.", "These states are calculated without spin–orbit coupling, which would split Ir 5d."], "values": {"filled_shells": {"Ir 5d": {"electrons_per_atom": 8.2, "centre_eV": -2.63, "lower_mark_eV": -4.5, "upper_mark_eV": -1.0}, "Zn 3d": {"electrons_per_atom": 9.9, "centre_eV": -7.73, "lower_mark_eV": -8.1, "upper_mark_eV": -7.4}, "Ga 4s": {"electrons_per_atom": 1.4, "centre_eV": -6.66, "lower_mark_eV": -9.4, "upper_mark_eV": -2.2}, "Ga 4p": {"electrons_per_atom": 2.9, "centre_eV": -3.01, "lower_mark_eV": -7.2, "upper_mark_eV": -0.6}}, "states_at_the_fermi_level_per_eV_per_atom": 0.38, "mean_states_per_eV_per_atom_in_ranges_from_the_fermi_level": {"−1.5 to 0 eV": 0.41, "−0.3 to 0 eV": 0.36, "0 to 0.3 eV": 0.42, "0 to 1.5 eV": 0.35}, "shares_at_the_fermi_level_percent": {"Ga 4p": 42, "Ca 3d": 21, "Ir 5d": 18, "Ga 4s": 5, "Zn 3d": 1, "the rest": 13}, "states_at_the_fermi_level_per_eV_per_atom_of_its_element": {"Ca 3d": 0.39, "Ir 5d": 0.67, "Zn 3d": 0.014, "Ga 4s": 0.05, "Ga 4p": 0.4}}, "structure": {"cell": {"a": 4.159, "c": 10.69}, "sites": [["Ca", "2g", 0, 0.5, 0.2467], ["Ir", "1a", 0, 0, 0], ["Zn", "1b", 0.5, 0.5, 0], ["Zn", "2g", 0, 0.5, 0.6389], ["Ga", "1c", 0.5, 0.5, 0.5], ["Ga", "1d", 0, 0, 0.5], ["Ga", "2g", 0, 0.5, 0.8703]], "relaxed_in": "r²SCAN", "starting_structure": "a calculated one from the Alexandria database"}, "ground_state": {"method": "r²SCAN", "program": "our DFT code", "energy_above_hull_meV_per_atom": 65, "magnetic_order": "none"}, "notes_on_the_results": {"notes": ["Within 1.5 eV of the Fermi level the density of states, per eV and atom and averaged over about 0.1 eV, is highest (0.53) at the lower end of that range. Within 1.5 eV of the Fermi level it is lowest (0.23) at +1.30 eV."]}, "run_times": {"this_property": ["Our DFT code, r²SCAN single point with density of states, 2 runs (10 atoms, 324 k-points, 1,536-point k-mesh for the density of states): 31 s each on 16 vCPUs (AMD EPYC).", "Of these, the runs added for the analysis of the shells (methods run: r²SCAN) used 8.3 vCPU-minutes.", "Of these, the runs added for the analysis of the Fermi level (methods run: r²SCAN) used 8.3 vCPU-minutes.", "A calculation may also rest on runs that weren't added for it."]}}